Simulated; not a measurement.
{"formula": "Ba2CrAmO6", "space_group": "Fm-3m", "property": "Bader charges", "method": {"name": "r²SCAN+U (U = 1 eV on Cr), with Bader's analysis of the density", "program": "our DFT code", "known_error": "In our tests on over 100 crystals, our DFT code's and VASP's mean charges of an element differed by 0.01 e in the median, and by about 0.3 e at most, in perchlorates, where our DFT code's match a calculation with all the electrons."}, "notes": ["A Bader charge is not an oxidation state: in a salt it's usually smaller, and in an alloy it also counts how the atoms share the space.", "Our own script averages the atoms' charges, and gives any maximum of the density on a bond between two like atoms of a non-metal or metalloid to those atoms.", "The values leave out spin–orbit coupling.", "The remaining notes are on the crystal's structure and ground state.", "Nearly all the compounds of Am from which the hull is built are copies of like elements' compounds, so a missing competing phase is likelier than usual.", "A partly filled 5f shell has several states in r²SCAN, and a calculation can end in one that is up to 0.1 eV per atom above the lowest, with another gap and another ranking of the magnetic orders. In our tests against measurement, r²SCAN bound trivalent americium too weakly, by about 0.8 eV for each Am atom, and tetravalent by 0.4. So it can make americium divalent where it really isn't.", "The ground state's moments on americium are the spins alone, without the orbital moments that spin–orbit coupling brings. In trivalent americium, the usual kind, the orbital moment cancels the spin, so americium may really have no moment.", "r²SCAN puts the filled 5f levels of americium too high and the empty ones too low, so the real gap may be much wider than r²SCAN's, as it was by 1.5 to 2 eV in our tests of three dioxides.", "r²SCAN+U can choose the wrong magnetic order, or give one to a crystal that really has none."], "structure": {"cell": {"a": 8.27}, "sites": [["Ba", "8c", 0.25, 0.25, 0.25], ["Cr", "4a", 0, 0, 0], ["Am", "4b", 0.5, 0.5, 0.5], ["O", "24e", 0.2435, 0, 0]], "relaxed_in": "r²SCAN+U (U = 1 eV on Cr)", "starting_structure": "a guess, made by putting other elements into another crystal's structure, with its cell estimated from like compounds, by learned potentials and a fit to DFT's volumes"}, "values": {"mean_charges_e": {"Ba": 1.58, "Cr": 1.88, "Am": 2.39, "O": -1.24}, "mean_basin_volumes_Å3": {"Ba": 21.8, "Cr": 7.8, "Am": 13.7, "O": 12.7}}, "ground_state": {"method": "r²SCAN+U", "program": "our DFT code", "energy_above_hull_meV_per_atom": 24, "magnetic_order": "ferrimagnetic"}, "run_times": {"this_property": ["Our DFT code, r²SCAN+U single point with Bader charges (10 atoms, 7×7×7 k-mesh, spin-polarised): 36 s on 4 vCPUs (Intel Xeon)."]}}